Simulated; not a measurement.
{"material": "amorphous Hf₀.₇Al₀.₃O₁.₃₅N₀.₃₄ on GaN", "family": "amorphous insulators on GaN and silicon carbide", "design": {"channel": "GaN", "host": "Hf", "guest": "Al", "share": 0.3, "nitrogen": 0.2}, "what": "one periodic stack of amorphous Hf₀.₇Al₀.₃O₁.₃₅N₀.₃₄ and GaN(0001), with two interfaces", "formula": "Al13Ga120Hf30H18N137O63", "method": "Quenched from the melt with the learned potential PET-MAD, and partly relaxed in r²SCAN with the channel's inner planes held. The barriers use this stack's line-up, HSE06 edges for the channel, and dielectric-dependent PBE0 edges for the vibrating glass. The channel is two mirrored halves, whose backs are capped with hydrogen and face each other across a gap.", "check_against_measurements": {"summary": "Barriers for holes were compared with 18 photoemission values from three groups, mostly of simple oxides on GaN. A change of insulator within one group's values was 0.63 eV off, against 1.03 eV for predicting no change, but among the metal oxides alone it was hardly better than predicting no change. Barriers for electrons failed the same check (1.6 eV off, no better than no change), and oxynitrides, the interface's own dipole and the other properties are unchecked.", "properties": {"barrier for holes": {"bar": "missed, with an error in a change of 0.63 eV, where 0.5 was allowed and predicting no change gives 1.03", "least_change_taken_as_resolved": "0.65 eV"}}, "failed": {"barrier for electrons": "an error in a change of 1.63 eV, against a bar of 0.50 and 1.60 for predicting no change"}}, "known_limit": "Against 12 measured cases on GaN and SiC, ten of this method's conduction edges were within about 0.8 eV, as often high as low. MgO's was about 3 eV too low, and that of an oxide of Al and Ti 1.5 eV too high. So a change in the barrier for electrons between insulators was no better than predicting none.", "caveats": ["By our own rule, a cell is partly crystallised if its cations' strongest Bragg peak is over half a perfect crystal's. Glassy ones have 0.15 to 0.4 of it, and some lie between.", "The hybrid's gaps of these glasses can miss those of real films by about 2 eV either way. Silica's is 9.9 eV against a measured 8.9 (Afanas'ev and Stesmans, 2000), and MgO's barriers on GaN are 2.3 eV for holes and 0.1 for electrons, against a measured 1.2 and 2.8 (Supardan and colleagues, 2019)."], "against_photoemission": "This very pair wasn't compared. In the check's HfO₂ on GaN, the barrier for holes is 0.31 eV above the median of 2 series of measurements (whose values span 1.3 eV). Nitrogen moves the valence edge, and this design may miss by another amount.", "quench_ps": 13.8, "partly_crystallised": false, "strongest_bragg_peak_of_the_cations": 0.325, "barriers_ev": {"electrons": 1.741, "holes": 0.002}, "r2scan_gap_at_one_k_point_ev": 1.793, "largest_force_left_ev_angstrom": 0.068, "structure_from_learned_potential": {"lattice_angstrom": [[9.567, 5.524, 0.0], [-9.567, 5.524, 0.0], [0.0, 0.0, 44.567]], "sites_fractional": [["Ga", 0.9935, 0.4947, 0.6307], ["Ga", 0.1682, 0.8325, 0.6302], ["Ga", 0.0066, 0.0054, 0.6288], ["Ga", 0.168, 0.3362, 0.6315], ["Ga", 0.3464, 0.6726, 0.6291], ["Ga", 0.3369, 0.1717, 0.631], ["Ga", 0.4988, 0.4968, 0.6267], ["Ga", 0.6742, 0.8319, 0.6313], ["Ga", 0.5046, 0.0034, 0.6257], ["Ga", 0.6668, 0.3373, 0.6275], ["Ga", 0.8401, 0.6679, 0.6291], ["Ga", 0.8305, 0.1691, 0.63], ["N", 0.1684, 0.6638, 0.6178], ["N", 0.3329, 0.0009, 0.6157], ["N", 0.171, 0.1718, 0.6156], ["N", 0.3314, 0.4996, 0.6149], ["N", 0.5117, 0.8391, 0.6138], ["N", 0.4987, 0.331, 0.6136], ["N", 0.671, 0.6668, 0.6154], ["N", 0.8368, 0.0034, 0.6165], ["N", 0.6694, 0.1718, 0.6136], ["N", 0.8353, 0.5026, 0.614], ["N", 0.0058, 0.838, 0.6149], ["N", 0.0002, 0.3329, 0.6165], ["Ga", 0.1667, 0.6661, 0.5722], ["Ga", 0.3325, 0.0004, 0.5714], ["Ga", 0.1677, 0.1678, 0.5716], ["Ga", 0.3322, 0.4993, 0.5711], ["Ga", 0.502, 0.8337, 0.5706], ["Ga", 0.4994, 0.3323, 0.5705], ["Ga", 0.6677, 0.6674, 0.5713], ["Ga", 0.8332, 0.0003, 0.5718], ["Ga", 0.6676, 0.1677, 0.5704], ["Ga", 0.8337, 0.5006, 0.5707], ["Ga", 0.001, 0.8341, 0.5711], ["Ga", 0.0003, 0.3333, 0.5719], ["N", 0.0, 0.5, 0.5569], ["N", 0.1667, 0.8333, 0.5569], ["N", 0.0, 0.0, 0.5569], ["N", 0.1667, 0.3333, 0.5569], ["N", 0.3333, 0.6667, 0.5569], ["N", 0.3333, 0.1667, 0.5569], ["N", 0.5, 0.5, 0.5569], ["N", 0.6667, 0.8333, 0.5569], ["N", 0.5, 0.0, 0.5569], ["N", 0.6667, 0.3333, 0.5569], ["N", 0.8333, 0.6667, 0.5569], ["N", 0.8333, 0.1667, 0.5569], ["Ga", 0.0, 0.5, 0.513], ["Ga", 0.1667, 0.8333, 0.513], ["Ga", 0.0, 0.0, 0.513], ["Ga", 0.1667, 0.3333, 0.513], ["Ga", 0.3333, 0.6667, 0.513], ["Ga", 0.3333, 0.1667, 0.513], ["Ga", 0.5, 0.5, 0.513], ["Ga", 0.6667, 0.8333, 0.513], ["Ga", 0.5, 0.0, 0.513], ["Ga", 0.6667, 0.3333, 0.513], ["Ga", 0.8333, 0.6667, 0.513], ["Ga", 0.8333, 0.1667, 0.513], ["N", 0.1667, 0.6667, 0.4986], ["N", 0.3333, 1.0, 0.4986], ["N", 0.1667, 0.1667, 0.4986], ["N", 0.3333, 0.5, 0.4986], ["N", 0.5, 0.8333, 0.4986], ["N", 0.5, 0.3333, 0.4986], ["N", 0.6667, 0.6667, 0.4986], ["N", 0.8333, 1.0, 0.4986], ["N", 0.6667, 0.1667, 0.4986], ["N", 0.8333, 0.5, 0.4986], ["N", 0.0, 0.8333, 0.4986], ["N", 1.0, 0.3333, 0.4986], ["Ga", 0.1667, 0.6667, 0.4547], ["Ga", 0.3333, 1.0, 0.4547], ["Ga", 0.1667, 0.1667, 0.4547], ["Ga", 0.3333, 0.5, 0.4547], ["Ga", 0.5, 0.8333, 0.4547], ["Ga", 0.5, 0.3333, 0.4547], ["Ga", 0.6667, 0.6667, 0.4547], ["Ga", 0.8333, 1.0, 0.4547], ["Ga", 0.6667, 0.1667, 0.4547], ["Ga", 0.8333, 0.5, 0.4547], ["Ga", 0.0, 0.8333, 0.4547], ["Ga", 1.0, 0.3333, 0.4547], ["N", 0.0, 0.5, 0.4404], ["N", 0.1667, 0.8333, 0.4404], ["N", 0.0, 0.0, 0.4404], ["N", 0.1667, 0.3333, 0.4404], ["N", 0.3333, 0.6667, 0.4404], ["N", 0.3333, 0.1667, 0.4404], ["N", 0.5, 0.5, 0.4404], ["N", 0.6667, 0.8333, 0.4404], ["N", 0.5, 0.0, 0.4404], ["N", 0.6667, 0.3333, 0.4404], ["N", 0.8333, 0.6667, 0.4404], ["N", 0.8333, 0.1667, 0.4404], ["Ga", 0.0, 0.5, 0.3965], ["Ga", 0.1667, 0.8333, 0.3965], ["Ga", 0.0, 0.0, 0.3965], ["Ga", 0.1667, 0.3333, 0.3965], ["Ga", 0.3333, 0.6667, 0.3965], ["Ga", 0.3333, 0.1667, 0.3965], ["Ga", 0.5, 0.5, 0.3965], ["Ga", 0.6667, 0.8333, 0.3965], ["Ga", 0.5, 0.0, 0.3965], ["Ga", 0.6667, 0.3333, 0.3965], ["Ga", 0.8333, 0.6667, 0.3965], ["Ga", 0.8333, 0.1667, 0.3965], ["N", 0.1667, 0.6667, 0.3821], ["N", 0.3333, 1.0, 0.3821], ["N", 0.1667, 0.1667, 0.3821], ["N", 0.3333, 0.5, 0.3821], ["N", 0.5, 0.8333, 0.3821], ["N", 0.5, 0.3333, 0.3821], ["N", 0.6667, 0.6667, 0.3821], ["N", 0.8333, 1.0, 0.3821], ["N", 0.6667, 0.1667, 0.3821], ["N", 0.8333, 0.5, 0.3821], ["N", 0.0, 0.8333, 0.3821], ["N", 1.0, 0.3333, 0.3821], ["H", 0.3333, 1.0, 0.3592], ["H", 0.1667, 0.1667, 0.3592], ["H", 0.3333, 0.5, 0.3592], ["H", 0.5, 0.8333, 0.3592], ["H", 0.6667, 0.6667, 0.3592], ["H", 0.6667, 0.1667, 0.3592], ["H", 0.8333, 0.5, 0.3592], ["H", 0.0, 0.8333, 0.3592], ["H", 1.0, 0.3333, 0.3592], ["Ga", 0.9972, 0.4953, 0.998], ["Ga", 0.1614, 0.8295, 0.9988], ["Ga", 0.0003, 0.0013, 0.9981], ["Ga", 0.1652, 0.3284, 0.0011], ["Ga", 0.3257, 0.6629, 0.001], ["Ga", 0.3285, 0.1617, 0.9995], ["Ga", 0.4966, 0.4974, 0.9999], ["Ga", 0.6625, 0.8314, 0.9997], ["Ga", 0.4949, 0.001, 0.9994], ["Ga", 0.6664, 0.3318, 0.0004], ["Ga", 0.8318, 0.6677, 0.9996], ["Ga", 0.8314, 0.1627, 0.0027], ["N", 0.1612, 0.6621, 0.0144], ["N", 0.3284, 0.995, 0.0144], ["N", 0.1641, 0.163, 0.0151], ["N", 0.3318, 0.4996, 0.0144], ["N", 0.4953, 0.8321, 0.0128], ["N", 0.4992, 0.3325, 0.0136], ["N", 0.6628, 0.6649, 0.0137], ["N", 0.83, 0.9944, 0.0141], ["N", 0.6629, 0.1638, 0.0147], ["N", 0.8318, 0.5002, 0.0133], ["N", 0.9964, 0.8337, 0.0141], ["N", 0.9993, 0.3307, 0.0147], ["Ga", 0.1655, 0.6662, 0.0581], ["Ga", 0.3323, 0.999, 0.058], ["Ga", 0.1661, 0.1656, 0.0584], ["Ga", 0.3333, 0.5, 0.0584], ["Ga", 0.4996, 0.8335, 0.0579], ["Ga", 0.4998, 0.3331, 0.058], ["Ga", 0.6665, 0.6665, 0.058], ["Ga", 0.8337, 0.9989, 0.0582], ["Ga", 0.6658, 0.1662, 0.0586], ["Ga", 0.8338, 0.5005, 0.0578], ["Ga", 0.9999, 0.8339, 0.0578], ["Ga", 0.0006, 0.3339, 0.0584], ["N", 0.0, 0.5, 0.0726], ["N", 0.1667, 0.8333, 0.0726], ["N", 0.0, 0.0, 0.0726], ["N", 0.1667, 0.3333, 0.0726], ["N", 0.3333, 0.6667, 0.0726], ["N", 0.3333, 0.1667, 0.0726], ["N", 0.5, 0.5, 0.0726], ["N", 0.6667, 0.8333, 0.0726], ["N", 0.5, 0.0, 0.0726], ["N", 0.6667, 0.3333, 0.0726], ["N", 0.8333, 0.6667, 0.0726], ["N", 0.8333, 0.1667, 0.0726], ["Ga", 0.0, 0.5, 0.1165], ["Ga", 0.1667, 0.8333, 0.1165], ["Ga", 0.0, 0.0, 0.1165], ["Ga", 0.1667, 0.3333, 0.1165], ["Ga", 0.3333, 0.6667, 0.1165], ["Ga", 0.3333, 0.1667, 0.1165], ["Ga", 0.5, 0.5, 0.1165], ["Ga", 0.6667, 0.8333, 0.1165], ["Ga", 0.5, 0.0, 0.1165], ["Ga", 0.6667, 0.3333, 0.1165], ["Ga", 0.8333, 0.6667, 0.1165], ["Ga", 0.8333, 0.1667, 0.1165], ["N", 0.1667, 0.6667, 0.1309], ["N", 0.3333, 1.0, 0.1309], ["N", 0.1667, 0.1667, 0.1309], ["N", 0.3333, 0.5, 0.1309], ["N", 0.5, 0.8333, 0.1309], ["N", 0.5, 0.3333, 0.1309], ["N", 0.6667, 0.6667, 0.1309], ["N", 0.8333, 1.0, 0.1309], ["N", 0.6667, 0.1667, 0.1309], ["N", 0.8333, 0.5, 0.1309], ["N", 0.0, 0.8333, 0.1309], ["N", 1.0, 0.3333, 0.1309], ["Ga", 0.1667, 0.6667, 0.1748], ["Ga", 0.3333, 1.0, 0.1748], ["Ga", 0.1667, 0.1667, 0.1748], ["Ga", 0.3333, 0.5, 0.1748], ["Ga", 0.5, 0.8333, 0.1748], ["Ga", 0.5, 0.3333, 0.1748], ["Ga", 0.6667, 0.6667, 0.1748], ["Ga", 0.8333, 1.0, 0.1748], ["Ga", 0.6667, 0.1667, 0.1748], ["Ga", 0.8333, 0.5, 0.1748], ["Ga", 0.0, 0.8333, 0.1748], ["Ga", 1.0, 0.3333, 0.1748], ["N", 0.0, 0.5, 0.1892], ["N", 0.1667, 0.8333, 0.1892], ["N", 0.0, 0.0, 0.1892], ["N", 0.1667, 0.3333, 0.1892], ["N", 0.3333, 0.6667, 0.1892], ["N", 0.3333, 0.1667, 0.1892], ["N", 0.5, 0.5, 0.1892], ["N", 0.6667, 0.8333, 0.1892], ["N", 0.5, 0.0, 0.1892], ["N", 0.6667, 0.3333, 0.1892], ["N", 0.8333, 0.6667, 0.1892], ["N", 0.8333, 0.1667, 0.1892], ["Ga", 0.0, 0.5, 0.2331], ["Ga", 0.1667, 0.8333, 0.2331], ["Ga", 0.0, 0.0, 0.2331], ["Ga", 0.1667, 0.3333, 0.2331], ["Ga", 0.3333, 0.6667, 0.2331], ["Ga", 0.3333, 0.1667, 0.2331], ["Ga", 0.5, 0.5, 0.2331], ["Ga", 0.6667, 0.8333, 0.2331], ["Ga", 0.5, 0.0, 0.2331], ["Ga", 0.6667, 0.3333, 0.2331], ["Ga", 0.8333, 0.6667, 0.2331], ["Ga", 0.8333, 0.1667, 0.2331], ["N", 0.1667, 0.6667, 0.2475], ["N", 0.3333, 1.0, 0.2475], ["N", 0.1667, 0.1667, 0.2475], ["N", 0.3333, 0.5, 0.2475], ["N", 0.5, 0.8333, 0.2475], ["N", 0.5, 0.3333, 0.2475], ["N", 0.6667, 0.6667, 0.2475], ["N", 0.8333, 1.0, 0.2475], ["N", 0.6667, 0.1667, 0.2475], ["N", 0.8333, 0.5, 0.2475], ["N", 0.0, 0.8333, 0.2475], ["N", 1.0, 0.3333, 0.2475], ["H", 0.3333, 1.0, 0.2704], ["H", 0.1667, 0.1667, 0.2704], ["H", 0.3333, 0.5, 0.2704], ["H", 0.5, 0.8333, 0.2704], ["H", 0.6667, 0.6667, 0.2704], ["H", 0.6667, 0.1667, 0.2704], ["H", 0.8333, 0.5, 0.2704], ["H", 0.0, 0.8333, 0.2704], ["H", 1.0, 0.3333, 0.2704], ["O", 0.6463, 0.2207, 0.8414], ["O", 0.682, 0.6086, 0.891], ["O", 0.1531, 0.7108, 0.7373], ["Hf", 0.257, 0.2101, 0.7688], ["Al", 0.5903, 0.366, 0.7915], ["Hf", 0.0014, 0.8423, 0.9343], ["O", 0.017, 0.1618, 0.9049], ["N", 0.338, 0.401, 0.795], ["Hf", 0.4419, 0.5458, 0.7589], ["O", 0.9611, 0.8234, 0.7222], ["N", 0.4266, 0.7153, 0.7809], ["O", 0.4696, 0.6558, 0.9106], ["Al", 0.4758, 0.1317, 0.7492], ["Al", 0.3639, 0.5329, 0.8804], ["N", 0.9177, 0.4618, 0.8499], ["O", 0.8197, 0.8546, 0.9086], ["O", 0.6587, 0.3411, 0.6685], ["Hf", 0.1319, 0.868, 0.7546], ["Hf", 0.2775, 0.9432, 0.8792], ["N", 0.3355, 0.1629, 0.9581], ["O", 0.9335, 0.9403, 0.8372], ["O", 0.1483, 0.9796, 0.904], ["O", 0.1294, 0.3899, 0.8442], ["N", 0.5591, 0.055, 0.7729], ["Hf", 0.7799, 0.653, 0.748], ["O", 0.6612, 0.7506, 0.7476], ["O", 0.4056, 0.4173, 0.862], ["Al", 0.8328, 0.3112, 0.9442], ["Al", 0.89, 0.8448, 0.6873], ["Al", 0.7801, 0.3134, 0.6916], ["O", 0.4, 0.3502, 0.7353], ["O", 0.8947, 0.7026, 0.6693], ["O", 0.6503, 0.5684, 0.7103], ["Hf", 0.4972, 0.1902, 0.9336], ["N", 0.986, 0.4693, 0.9559], ["O", 0.826, 0.16, 0.9608], ["Hf", 0.2015, 0.1876, 0.9297], ["Hf", 0.3455, 0.0054, 0.6907], ["Al", 0.1648, 0.1653, 0.6888], ["N", 0.2013, 0.4778, 0.7545], ["O", 0.4914, 0.5202, 0.9571], ["N", 0.0041, 0.0168, 0.9549], ["Hf", 0.1342, 0.6031, 0.8476], ["Hf", 0.1291, 0.3795, 0.7979], ["Al", 0.3281, 0.4998, 0.9422], ["N", 0.5934, 0.666, 0.8325], ["O", 0.2649, 0.8384, 0.7837], ["N", 0.4332, 0.2021, 0.7829], ["O", 0.8122, 0.687, 0.9574], ["O", 0.0734, 0.1698, 0.7927], ["N", 0.3324, 0.1732, 0.6748], ["N", 0.127, 0.7977, 0.9577], ["O", 0.7869, 0.1651, 0.6715], ["Hf", 0.8503, 0.0365, 0.9299], ["Hf", 0.6509, 0.9765, 0.6912], ["O", 0.9432, 0.7473, 0.7806], ["O", 0.2477, 0.4096, 0.9075], ["Hf", 0.6526, 0.0773, 0.8692], ["O", 0.3131, 0.6492, 0.9561], ["O", 0.9043, 0.32, 0.7219], ["O", 0.1341, 0.5722, 0.8028], ["O", 0.1522, 0.3089, 0.6732], ["Hf", 0.0144, 0.6371, 0.6985], ["Hf", 0.8244, 0.5338, 0.8792], ["O", 0.4233, 0.5997, 0.7157], ["Hf", 0.7616, 0.2227, 0.7582], ["Hf", 0.4771, 0.8458, 0.9313], ["Hf", 0.5878, 0.8853, 0.759], ["Al", 0.5608, 0.6425, 0.6888], ["O", 0.6502, 0.9746, 0.9091], ["O", 0.4885, 0.0047, 0.9563], ["O", 0.3427, 0.0995, 0.8464], ["O", 0.13, 0.1993, 0.726], ["O", 0.1683, 0.5689, 0.6951], ["O", 0.7089, 0.9366, 0.7959], ["Hf", 0.0215, 0.8332, 0.8213], ["Hf", 0.8813, 0.0774, 0.816], ["O", 0.4295, 0.707, 0.6664], ["Hf", 0.1064, 0.3766, 0.7164], ["O", 0.4871, 0.0852, 0.8933], ["O", 0.8297, 0.2568, 0.9064], ["O", 0.1852, 0.83, 0.6736], ["O", 0.1128, 0.535, 0.8927], ["Hf", 0.387, 0.0177, 0.8075], ["O", 0.3764, 0.24, 0.9043], ["N", 0.1624, 0.8046, 0.8459], ["O", 0.5786, 0.4055, 0.8288], ["O", 0.6765, 0.3093, 0.9576], ["O", 0.4954, 0.4854, 0.6673], ["O", 0.0198, 0.0089, 0.6719], ["O", 0.4725, 0.9467, 0.8407], ["O", 0.8622, 0.1741, 0.8535], ["Hf", 0.0149, 0.3246, 0.8827], ["O", 0.9307, 0.4646, 0.671], ["O", 0.9703, 0.6661, 0.9077], ["O", 0.1715, 0.9988, 0.7919], ["N", 0.8956, 0.256, 0.7946], ["O", 0.6532, 0.3615, 0.8959], ["O", 0.5063, 0.0075, 0.6676], ["Al", 0.8111, 0.3293, 0.8216], ["O", 0.8614, 0.6842, 0.8471], ["Hf", 0.5084, 0.7845, 0.8255], ["Hf", 0.1192, 0.6383, 0.9326], ["Al", 0.4707, 0.482, 0.8262], ["O", 0.6138, 0.5182, 0.7732], ["O", 0.8628, 0.5462, 0.7269], ["Al", 0.3453, 0.691, 0.7009], ["Hf", 0.6551, 0.671, 0.9316], ["O", 0.746, 0.3665, 0.7865], ["O", 0.6829, 0.9192, 0.8534], ["O", 0.738, 0.0432, 0.7307], ["O", 0.6475, 0.8327, 0.9563], ["O", 0.4618, 0.8624, 0.7166], ["O", 0.3104, 0.8103, 0.9067], ["Al", 0.2366, 0.6651, 0.7707], ["Hf", 0.4938, 0.2812, 0.8661], ["N", 0.7098, 0.8284, 0.6766], ["Hf", 0.5264, 0.3599, 0.7], ["Hf", 0.7509, 0.7767, 0.8613], ["O", 0.2055, 0.3379, 0.9602], ["N", 0.2946, 0.0344, 0.7325], ["O", 0.3459, 0.646, 0.8533], ["N", 0.615, 0.2417, 0.7216]]}, "structure_after_r2scan": {"lattice_angstrom": [[9.567, 5.524, 0.0], [-9.567, 5.524, 0.0], [0.0, 0.0, 44.567]], "sites_fractional": [["Ga", 0.9934, 0.4936, 0.631], ["Ga", 0.1675, 0.8318, 0.6302], ["Ga", 0.0065, 0.005, 0.629], ["Ga", 0.168, 0.3355, 0.6315], ["Ga", 0.3461, 0.6716, 0.6294], ["Ga", 0.3367, 0.1712, 0.6314], ["Ga", 0.4985, 0.4958, 0.6268], ["Ga", 0.674, 0.831, 0.6317], ["Ga", 0.5045, 0.0034, 0.6261], ["Ga", 0.667, 0.3368, 0.628], ["Ga", 0.8399, 0.6672, 0.6292], ["Ga", 0.8305, 0.1686, 0.6304], ["N", 0.1684, 0.6632, 0.6178], ["N", 0.3328, 0.0003, 0.6158], ["N", 0.1708, 0.1711, 0.6156], ["N", 0.3316, 0.4993, 0.6149], ["N", 0.5113, 0.8388, 0.6141], ["N", 0.499, 0.3305, 0.6137], ["N", 0.6709, 0.6662, 0.6155], ["N", 0.8367, 0.003, 0.6166], ["N", 0.6697, 0.1715, 0.6138], ["N", 0.8355, 0.502, 0.6141], ["N", 0.0055, 0.8377, 0.6148], ["N", 0.9999, 0.3321, 0.6165], ["Ga", 0.1666, 0.6658, 0.5724], ["Ga", 0.3326, 0.0005, 0.5716], ["Ga", 0.1677, 0.1677, 0.5718], ["Ga", 0.3321, 0.4993, 0.5713], ["Ga", 0.5021, 0.8339, 0.5709], ["Ga", 0.4995, 0.3321, 0.5707], ["Ga", 0.6677, 0.6674, 0.5715], ["Ga", 0.8332, 0.0003, 0.572], ["Ga", 0.6677, 0.1678, 0.5707], ["Ga", 0.8337, 0.5005, 0.5709], ["Ga", 0.0009, 0.8341, 0.5712], ["Ga", 0.0002, 0.3331, 0.5721], ["N", 0.0, 0.5, 0.5569], ["N", 0.1667, 0.8333, 0.5569], ["N", 0.0, 0.0, 0.5569], ["N", 0.1667, 0.3333, 0.5569], ["N", 0.3333, 0.6667, 0.5569], ["N", 0.3333, 0.1667, 0.5569], ["N", 0.5, 0.5, 0.5569], ["N", 0.6667, 0.8333, 0.5569], ["N", 0.5, 0.0, 0.5569], ["N", 0.6667, 0.3333, 0.5569], ["N", 0.8333, 0.6667, 0.5569], ["N", 0.8333, 0.1667, 0.5569], ["Ga", 0.0, 0.5, 0.513], ["Ga", 0.1667, 0.8333, 0.513], ["Ga", 0.0, 0.0, 0.513], ["Ga", 0.1667, 0.3333, 0.513], ["Ga", 0.3333, 0.6667, 0.513], ["Ga", 0.3333, 0.1667, 0.513], ["Ga", 0.5, 0.5, 0.513], ["Ga", 0.6667, 0.8333, 0.513], ["Ga", 0.5, 0.0, 0.513], ["Ga", 0.6667, 0.3333, 0.513], ["Ga", 0.8333, 0.6667, 0.513], ["Ga", 0.8333, 0.1667, 0.513], ["N", 0.1667, 0.6667, 0.4986], ["N", 0.3333, 1.0, 0.4986], ["N", 0.1667, 0.1667, 0.4986], ["N", 0.3333, 0.5, 0.4986], ["N", 0.5, 0.8333, 0.4986], ["N", 0.5, 0.3333, 0.4986], ["N", 0.6667, 0.6667, 0.4986], ["N", 0.8333, 1.0, 0.4986], ["N", 0.6667, 0.1667, 0.4986], ["N", 0.8333, 0.5, 0.4986], ["N", 0.0, 0.8333, 0.4986], ["N", 1.0, 0.3333, 0.4986], ["Ga", 0.1667, 0.6667, 0.4547], ["Ga", 0.3333, 1.0, 0.4547], ["Ga", 0.1667, 0.1667, 0.4547], ["Ga", 0.3333, 0.5, 0.4547], ["Ga", 0.5, 0.8333, 0.4547], ["Ga", 0.5, 0.3333, 0.4547], ["Ga", 0.6667, 0.6667, 0.4547], ["Ga", 0.8333, 1.0, 0.4547], ["Ga", 0.6667, 0.1667, 0.4547], ["Ga", 0.8333, 0.5, 0.4547], ["Ga", 0.0, 0.8333, 0.4547], ["Ga", 1.0, 0.3333, 0.4547], ["N", 0.0, 0.5, 0.4404], ["N", 0.1667, 0.8333, 0.4404], ["N", 0.0, 0.0, 0.4404], ["N", 0.1667, 0.3333, 0.4404], ["N", 0.3333, 0.6667, 0.4404], ["N", 0.3333, 0.1667, 0.4404], ["N", 0.5, 0.5, 0.4404], ["N", 0.6667, 0.8333, 0.4404], ["N", 0.5, 0.0, 0.4404], ["N", 0.6667, 0.3333, 0.4404], ["N", 0.8333, 0.6667, 0.4404], ["N", 0.8333, 0.1667, 0.4404], ["Ga", 0.0, 0.5, 0.3965], ["Ga", 0.1667, 0.8333, 0.3965], ["Ga", 0.0, 0.0, 0.3965], ["Ga", 0.1667, 0.3333, 0.3965], ["Ga", 0.3333, 0.6667, 0.3965], ["Ga", 0.3333, 0.1667, 0.3965], ["Ga", 0.5, 0.5, 0.3965], ["Ga", 0.6667, 0.8333, 0.3965], ["Ga", 0.5, 0.0, 0.3965], ["Ga", 0.6667, 0.3333, 0.3965], ["Ga", 0.8333, 0.6667, 0.3965], ["Ga", 0.8333, 0.1667, 0.3965], ["N", 0.1667, 0.6667, 0.3821], ["N", 0.3333, 1.0, 0.3821], ["N", 0.1667, 0.1667, 0.3821], ["N", 0.3333, 0.5, 0.3821], ["N", 0.5, 0.8333, 0.3821], ["N", 0.5, 0.3333, 0.3821], ["N", 0.6667, 0.6667, 0.3821], ["N", 0.8333, 1.0, 0.3821], ["N", 0.6667, 0.1667, 0.3821], ["N", 0.8333, 0.5, 0.3821], ["N", 0.0, 0.8333, 0.3821], ["N", 1.0, 0.3333, 0.3821], ["H", 0.3333, 1.0, 0.3592], ["H", 0.1667, 0.1667, 0.3592], ["H", 0.3333, 0.5, 0.3592], ["H", 0.5, 0.8333, 0.3592], ["H", 0.6667, 0.6667, 0.3592], ["H", 0.6667, 0.1667, 0.3592], ["H", 0.8333, 0.5, 0.3592], ["H", 0.0, 0.8333, 0.3592], ["H", 1.0, 0.3333, 0.3592], ["Ga", 0.0004, 0.4982, 1.0], ["Ga", 0.162, 0.8296, 0.9983], ["Ga", 0.0021, 0.0013, 0.9982], ["Ga", 0.1627, 0.3272, 0.0026], ["Ga", 0.3273, 0.6645, 0.0005], ["Ga", 0.3313, 0.1661, 0.9987], ["Ga", 0.4991, 0.5004, 0.0013], ["Ga", 0.6626, 0.8332, 0.9988], ["Ga", 0.4953, 0.0004, 0.9993], ["Ga", 0.6667, 0.3323, 0.0005], ["Ga", 0.8302, 0.6672, 0.9997], ["Ga", 0.8319, 0.1649, 0.0016], ["N", 0.165, 0.6655, 0.015], ["N", 0.3294, 0.9975, 0.0138], ["N", 0.1657, 0.1625, 0.0155], ["N", 0.3317, 0.5004, 0.0148], ["N", 0.4962, 0.8328, 0.0129], ["N", 0.5011, 0.3346, 0.014], ["N", 0.6644, 0.6689, 0.0143], ["N", 0.8309, 0.9967, 0.0135], ["N", 0.6635, 0.1639, 0.0146], ["N", 0.8315, 0.501, 0.0138], ["N", 0.9966, 0.8326, 0.014], ["N", 0.9976, 0.3295, 0.0158], ["Ga", 0.1664, 0.667, 0.0582], ["Ga", 0.3323, 0.9994, 0.0575], ["Ga", 0.1665, 0.1653, 0.0584], ["Ga", 0.3332, 0.5004, 0.0585], ["Ga", 0.4996, 0.8335, 0.0577], ["Ga", 0.4999, 0.3331, 0.058], ["Ga", 0.6669, 0.6674, 0.0581], ["Ga", 0.8337, 0.9993, 0.0577], ["Ga", 0.666, 0.1661, 0.0583], ["Ga", 0.8333, 0.5006, 0.0579], ["Ga", 0.9999, 0.8337, 0.0576], ["Ga", 0.9998, 0.3331, 0.0588], ["N", 0.0, 0.5, 0.0726], ["N", 0.1667, 0.8333, 0.0726], ["N", 0.0, 0.0, 0.0726], ["N", 0.1667, 0.3333, 0.0726], ["N", 0.3333, 0.6667, 0.0726], ["N", 0.3333, 0.1667, 0.0726], ["N", 0.5, 0.5, 0.0726], ["N", 0.6667, 0.8333, 0.0726], ["N", 0.5, 0.0, 0.0726], ["N", 0.6667, 0.3333, 0.0726], ["N", 0.8333, 0.6667, 0.0726], ["N", 0.8333, 0.1667, 0.0726], ["Ga", 0.0, 0.5, 0.1165], ["Ga", 0.1667, 0.8333, 0.1165], ["Ga", 0.0, 0.0, 0.1165], ["Ga", 0.1667, 0.3333, 0.1165], ["Ga", 0.3333, 0.6667, 0.1165], ["Ga", 0.3333, 0.1667, 0.1165], ["Ga", 0.5, 0.5, 0.1165], ["Ga", 0.6667, 0.8333, 0.1165], ["Ga", 0.5, 0.0, 0.1165], ["Ga", 0.6667, 0.3333, 0.1165], ["Ga", 0.8333, 0.6667, 0.1165], ["Ga", 0.8333, 0.1667, 0.1165], ["N", 0.1667, 0.6667, 0.1309], ["N", 0.3333, 1.0, 0.1309], ["N", 0.1667, 0.1667, 0.1309], ["N", 0.3333, 0.5, 0.1309], ["N", 0.5, 0.8333, 0.1309], ["N", 0.5, 0.3333, 0.1309], ["N", 0.6667, 0.6667, 0.1309], ["N", 0.8333, 1.0, 0.1309], ["N", 0.6667, 0.1667, 0.1309], ["N", 0.8333, 0.5, 0.1309], ["N", 0.0, 0.8333, 0.1309], ["N", 1.0, 0.3333, 0.1309], ["Ga", 0.1667, 0.6667, 0.1748], ["Ga", 0.3333, 1.0, 0.1748], ["Ga", 0.1667, 0.1667, 0.1748], ["Ga", 0.3333, 0.5, 0.1748], ["Ga", 0.5, 0.8333, 0.1748], ["Ga", 0.5, 0.3333, 0.1748], ["Ga", 0.6667, 0.6667, 0.1748], ["Ga", 0.8333, 1.0, 0.1748], ["Ga", 0.6667, 0.1667, 0.1748], ["Ga", 0.8333, 0.5, 0.1748], ["Ga", 0.0, 0.8333, 0.1748], ["Ga", 1.0, 0.3333, 0.1748], ["N", 0.0, 0.5, 0.1892], ["N", 0.1667, 0.8333, 0.1892], ["N", 0.0, 0.0, 0.1892], ["N", 0.1667, 0.3333, 0.1892], ["N", 0.3333, 0.6667, 0.1892], ["N", 0.3333, 0.1667, 0.1892], ["N", 0.5, 0.5, 0.1892], ["N", 0.6667, 0.8333, 0.1892], ["N", 0.5, 0.0, 0.1892], ["N", 0.6667, 0.3333, 0.1892], ["N", 0.8333, 0.6667, 0.1892], ["N", 0.8333, 0.1667, 0.1892], ["Ga", 0.0, 0.5, 0.2331], ["Ga", 0.1667, 0.8333, 0.2331], ["Ga", 0.0, 0.0, 0.2331], ["Ga", 0.1667, 0.3333, 0.2331], ["Ga", 0.3333, 0.6667, 0.2331], ["Ga", 0.3333, 0.1667, 0.2331], ["Ga", 0.5, 0.5, 0.2331], ["Ga", 0.6667, 0.8333, 0.2331], ["Ga", 0.5, 0.0, 0.2331], ["Ga", 0.6667, 0.3333, 0.2331], ["Ga", 0.8333, 0.6667, 0.2331], ["Ga", 0.8333, 0.1667, 0.2331], ["N", 0.1667, 0.6667, 0.2475], ["N", 0.3333, 1.0, 0.2475], ["N", 0.1667, 0.1667, 0.2475], ["N", 0.3333, 0.5, 0.2475], ["N", 0.5, 0.8333, 0.2475], ["N", 0.5, 0.3333, 0.2475], ["N", 0.6667, 0.6667, 0.2475], ["N", 0.8333, 1.0, 0.2475], ["N", 0.6667, 0.1667, 0.2475], ["N", 0.8333, 0.5, 0.2475], ["N", 0.0, 0.8333, 0.2475], ["N", 1.0, 0.3333, 0.2475], ["H", 0.3333, 1.0, 0.2704], ["H", 0.1667, 0.1667, 0.2704], ["H", 0.3333, 0.5, 0.2704], ["H", 0.5, 0.8333, 0.2704], ["H", 0.6667, 0.6667, 0.2704], ["H", 0.6667, 0.1667, 0.2704], ["H", 0.8333, 0.5, 0.2704], ["H", 0.0, 0.8333, 0.2704], ["H", 1.0, 0.3333, 0.2704], ["O", 0.6608, 0.2364, 0.8466], ["O", 0.6877, 0.5959, 0.8925], ["O", 0.1512, 0.707, 0.7366], ["Hf", 0.2563, 0.205, 0.7687], ["Al", 0.5876, 0.3614, 0.7914], ["Hf", 0.9934, 0.8291, 0.9346], ["O", 0.0078, 0.1767, 0.9073], ["N", 0.3365, 0.3966, 0.7945], ["Hf", 0.4465, 0.5443, 0.7586], ["O", 0.9596, 0.8206, 0.7221], ["N", 0.4268, 0.7113, 0.78], ["O", 0.4783, 0.6727, 0.9085], ["Al", 0.4768, 0.1289, 0.7491], ["Al", 0.3427, 0.5275, 0.883], ["N", 0.9352, 0.4582, 0.8519], ["O", 0.8163, 0.8471, 0.909], ["O", 0.6585, 0.3393, 0.6688], ["Hf", 0.13, 0.8635, 0.7545], ["Hf", 0.2715, 0.951, 0.8812], ["N", 0.3455, 0.1788, 0.9572], ["O", 0.9289, 0.9252, 0.8364], ["O", 0.1173, 0.9587, 0.9024], ["O", 0.1317, 0.379, 0.8438], ["N", 0.5598, 0.0523, 0.773], ["Hf", 0.7804, 0.6504, 0.7478], ["O", 0.662, 0.7475, 0.7484], ["O", 0.3984, 0.418, 0.8628], ["Al", 0.8427, 0.3269, 0.9454], ["Al", 0.8895, 0.8428, 0.6874], ["Al", 0.7799, 0.3135, 0.6925], ["O", 0.3982, 0.346, 0.7349], ["O", 0.8936, 0.7008, 0.6693], ["O", 0.6478, 0.5678, 0.7103], ["Hf", 0.5006, 0.1835, 0.9328], ["N", 0.9976, 0.4753, 0.959], ["O", 0.8302, 0.1677, 0.9592], ["Hf", 0.1997, 0.1852, 0.9292], ["Hf", 0.3432, 0.0016, 0.6909], ["Al", 0.1646, 0.1646, 0.6889], ["N", 0.1979, 0.4757, 0.7545], ["O", 0.4951, 0.529, 0.9595], ["N", 0.0082, 0.0106, 0.9553], ["Hf", 0.1506, 0.6132, 0.8479], ["Hf", 0.1279, 0.3753, 0.7978], ["Al", 0.3258, 0.4898, 0.9467], ["N", 0.601, 0.6581, 0.8305], ["O", 0.2596, 0.8293, 0.7829], ["N", 0.4314, 0.1963, 0.7828], ["O", 0.805, 0.6823, 0.9579], ["O", 0.0728, 0.1639, 0.7925], ["N", 0.3312, 0.1706, 0.675], ["N", 0.1304, 0.795, 0.9572], ["O", 0.7871, 0.1637, 0.6718], ["Hf", 0.8517, 0.0291, 0.9315], ["Hf", 0.6514, 0.9756, 0.6913], ["O", 0.9413, 0.7368, 0.7803], ["O", 0.2916, 0.3986, 0.9128], ["Hf", 0.6407, 0.06, 0.8662], ["O", 0.3157, 0.6469, 0.9564], ["O", 0.9041, 0.3182, 0.7225], ["O", 0.1388, 0.5715, 0.804], ["O", 0.1527, 0.3075, 0.6729], ["Hf", 0.0142, 0.6351, 0.6983], ["Hf", 0.819, 0.501, 0.883], ["O", 0.4232, 0.5987, 0.7158], ["Hf", 0.7627, 0.2209, 0.7592], ["Hf", 0.484, 0.8622, 0.9262], ["Hf", 0.5875, 0.8835, 0.7588], ["Al", 0.5582, 0.6406, 0.6885], ["O", 0.6733, 0.9961, 0.9083], ["O", 0.4902, 0.0031, 0.9567], ["O", 0.3554, 0.0968, 0.8461], ["O", 0.1284, 0.198, 0.7259], ["O", 0.1685, 0.5672, 0.6945], ["O", 0.7106, 0.9345, 0.7959], ["Hf", 0.0154, 0.8162, 0.8218], ["Hf", 0.8845, 0.0704, 0.8159], ["O", 0.4303, 0.7044, 0.6666], ["Hf", 0.1057, 0.3754, 0.7164], ["O", 0.4859, 0.0465, 0.8967], ["O", 0.8546, 0.3405, 0.906], ["O", 0.1834, 0.8291, 0.6733], ["O", 0.1622, 0.527, 0.8927], ["Hf", 0.3795, 0.0082, 0.8067], ["O", 0.3462, 0.1768, 0.9003], ["N", 0.1717, 0.8106, 0.8461], ["O", 0.5679, 0.3985, 0.8282], ["O", 0.6779, 0.3088, 0.9583], ["O", 0.4932, 0.4831, 0.6673], ["O", 0.0198, 0.0073, 0.672], ["O", 0.4832, 0.946, 0.8367], ["O", 0.8539, 0.1606, 0.8538], ["Hf", 0.0008, 0.3248, 0.8792], ["O", 0.9305, 0.4614, 0.671], ["O", 0.9712, 0.6455, 0.9083], ["O", 0.1692, 0.9906, 0.792], ["N", 0.8951, 0.2516, 0.7961], ["O", 0.6187, 0.3407, 0.8996], ["O", 0.5057, 0.0067, 0.6678], ["Al", 0.8169, 0.3309, 0.8228], ["O", 0.8672, 0.6675, 0.849], ["Hf", 0.5172, 0.7777, 0.8244], ["Hf", 0.1267, 0.6353, 0.933], ["Al", 0.4621, 0.4781, 0.8264], ["O", 0.6149, 0.5104, 0.7717], ["O", 0.8605, 0.5411, 0.7261], ["Al", 0.3447, 0.6889, 0.701], ["Hf", 0.6489, 0.6699, 0.9305], ["O", 0.7446, 0.3616, 0.7886], ["O", 0.6793, 0.9011, 0.8547], ["O", 0.7379, 0.041, 0.7305], ["O", 0.6517, 0.8416, 0.9556], ["O", 0.4609, 0.8609, 0.7165], ["O", 0.2978, 0.803, 0.906], ["Al", 0.2355, 0.6594, 0.7705], ["Hf", 0.4817, 0.2842, 0.8656], ["N", 0.71, 0.8272, 0.6767], ["Hf", 0.526, 0.3594, 0.7003], ["Hf", 0.7517, 0.759, 0.861], ["O", 0.1948, 0.3306, 0.9624], ["N", 0.2945, 0.0305, 0.7327], ["O", 0.3533, 0.6432, 0.8514], ["N", 0.6171, 0.2433, 0.7222]]}, "definitions": "The barrier for holes is the channel's valence edge less the insulator's, and that for electrons is the insulator's conduction edge less the channel's. By our own rule, the glass's valence edge passes over one filled level for every 20 anions, which in oxides usually puts it 0.2 to 0.7 eV under the highest, and with nitrogen can put it further. Its conduction edge passes over up to as many empty levels that are spread over fewer than ten atoms.", "run_times": ["r²SCAN and HSE06 on the channel's crystal (4 atoms): 11 s on 16 vCPUs (Intel Xeon).", "melt, quench and vibrations of the glass with PET-MAD, 6 runs (107 atoms): 1,385 to 3,462 s each on 4 vCPUs (AMD EPYC, Intel Xeon).", "r²SCAN relaxation of the glass in the DFT code, 6 runs (107 atoms): 176 to 462 s each on 16 vCPUs (AMD EPYC, Intel Xeon).", "levels of the glass in the DFT code, once with HSE06 and twice with dielectric-dependent PBE0, 6 runs (107 atoms): 370 to 725 s each on 16 vCPUs (AMD EPYC, Intel Xeon).", "melt and quench of the insulator on the channel with PET-MAD, 10 runs (291 atoms): 1,362 to 1,567 s each on 16 vCPUs (AMD EPYC).", "r²SCAN relaxation of the stack in the DFT code, 10 runs (381 atoms): 504 to 1,273 s each on 16 vCPUs (Intel Xeon)."]}